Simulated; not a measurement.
{"formula": "ZrAg5", "space_group": "P4/mmm", "property": "relaxed structure and formation energy", "method": {"name": "r²SCAN", "program": "dft", "known_error": "On alloys and other crystals with few anions or none in our tests, it missed measured formation enthalpies by 0.05 eV per atom and volumes by 1.5% on average. Its competing phases and elements may have used any of our builds. Put on one zero, their energies agreed within 0.13 meV per atom in nine of ten, but about one magnetic run in fifty ended in another state."}, "notes": ["A learned potential took the relaxation's first steps, and DFT finished it. No distortion of lower symmetry was looked for, except any that an order of spins or orbitals brings, so the crystal may be unstable against one.", "The hull is built from a list of measured and predicted phases of these elements, in the same method. Most of those were relaxed by a learned potential and then loosely by DFT, which in a few left the potential's cell as it was.", "In our tests the cohesive energies of 22 transition metals missed by 0.4 eV per atom on average, and a compound carries its elements' errors in proportion.", "The states at the Fermi level are averaged over about 0.1 eV.", "A label such as Ag1 counts that element's sites, in the structure's order.", "The formation energy is relative to ω-Zr (lower in r²SCAN than its usual form) and fcc Ag."], "structure": {"cell": {"a": 2.974, "c": 12.272}, "sites": [["Zr", "1a", 0, 0, 0], ["Ag", "1d", 0.5, 0.5, 0.5], ["Ag", "2g", 0, 0, 0.3401], ["Ag", "2h", 0.5, 0.5, 0.1785]], "relaxed_in": "r²SCAN", "before_relaxation": {"source": "a calculated one from the Alexandria database", "space_group": "P4/mmm", "cell": {"a": 2.98, "c": 12.607}, "sites": [["Zr", "1a", 0, 0, 0], ["Ag", "1d", 0.5, 0.5, 0.5], ["Ag", "2g", 0, 0, 0.3388], ["Ag", "2h", 0.5, 0.5, 0.176]]}}, "values": {"formation_energy_eV_per_atom": 0.006, "energy_above_hull_meV_per_atom": 47, "cohesive_energy_eV_per_atom": 3.33, "band_gap_eV": 0.0, "states_at_fermi_level_per_eV_per_atom": 0.48, "unenhanced_sommerfeld_coefficient_mJ_per_K2_per_mol_of_atoms": 1.14, "density_g_per_cm3": 9.64, "volume_Å3_per_atom": 18.09, "magnetic_order": "none", "dimensions_of_bonding": 3, "is_polar": false, "nearest_neighbours_Å": {"Ag–Ag": 2.88, "Zr–Zr": 2.97}, "neighbours": {"Zr": "4 Zr at 2.97 Å and 8 Ag at 3.04 Å [cuboctahedron]", "Ag1": "12 Ag (8 at 2.88 and 4 at 2.97 Å) [cuboctahedron]", "Ag2": "12 Ag (4 at 2.88, 4 at 2.89 and 4 at 2.97 Å) [cuboctahedron]", "Ag3": "8 Ag (4 at 2.89 and 4 at 2.97 Å) and 4 Zr at 3.04 Å [cuboctahedron]"}, "lowest_mixture_of_other_formulas": [{"formula": "Ag", "share_of_atoms": 0.667}, {"formula": "ZrAg", "space_group": "P4/nmm", "share_of_atoms": 0.333, "formation_energy_eV_per_atom": -0.123, "structure_is_from": "the Materials Project"}], "energy_above_that_mixture_meV_per_atom": 47}, "notes_on_the_results": {"notes": ["Learned potentials relaxed some other structures of this formula and put them higher, and DFT didn't calculate them. The nearest is in space group F-43m, and is estimated to lie about 90 meV per atom higher.", "The relaxed crystal is itself among the listed phases, one from Alexandria.", "No lower state came from starting with parallel or opposed spins."]}, "run_times": {"relaxation_and_ground_state": ["The learned potential PET-MAD, first guess at the structure, which DFT may not use (6 atoms): 13 s on 4 vCPUs (AMD EPYC).", "r²SCAN single point, 10 runs: from 11 s (6 atoms, 98 k-points, spin-polarised) to 39 s (12 atoms, 144 k-points, spin-polarised, light settings) on 4 vCPUs (Intel Xeon), summing to 3.4 min.", "r²SCAN relaxation (6 atoms, 324 k-points, 5 steps): 17 s on 4 vCPUs (Intel Xeon).", "r²SCAN single point with band energies (6 atoms, 392 k-points, bands at 207 k-points): 24 s on 4 vCPUs (Intel Xeon).", "Together these used 17 vCPU-minutes."]}}